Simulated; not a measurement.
{"formula": "Hf2TeS6", "space_group": "C2/m", "property": "Seebeck coefficient against doping and temperature", "of": {"carriers": "electrons"}, "method": {"name": "Boltzmann equation at a constant relaxation time, on HSE06's bands with spin–orbit coupling, as our own script fitted them to its levels and r²SCAN's", "program": "The DFT code and BoltzTraP2 26.3.1", "known_error": "In our only tests with gaps over 1 eV in r²SCAN, on three oxides and TiCoSb, whose gaps reach 2.2 eV, it fell short of all 14 measured coefficients, typically by a third."}, "notes": ["BoltzTraP2 interpolated the bands from 367 k-points that symmetry leaves distinct, and misses further points near the edges by about 1 meV.", "Each mass is that of one parabolic band with as many electrons and the same conductivity or Seebeck coefficient.", "While one sign of carrier conducts, the coefficient depends on how the relaxation time changes with energy, and not on its length. The second set of values has scattering in proportion to the density of states, which in doped crystals missed measurements by more, nearly always falling short, and sometimes had the wrong sign.", "Doping only moves the Fermi level in the static crystal's bands, which is crude at 10²¹ per cm³. Phonon drag and polarons are left out, and whether the crystal can be so doped or so heated isn't calculated.", "The remaining notes are on the crystal's structure and ground state.", "The gap in r²SCAN+rVV10 is typically 20 to 30% too narrow, by our tests."], "caution": "Some of these results are doubtful; see the notes after them.", "values": {"net_doping_per_cm3": [1e+18, 1e+19, 1e+20, 1e+21], "seebeck_coefficient_microvolt_per_K": {"300 K": [-516, -318, -126, -43], "600 K": [-585, -386, -193, -81], "900 K": [-643, -446, -253, -116]}, "seebeck_coefficient_with_scattering_by_density_of_states_microvolt_per_K": {"300 K": [-501, -304, -117, 48], "600 K": [-560, -362, -163, 29], "900 K": [-593, -395, -196, -8]}, "seebeck_coefficient_by_axis_microvolt_per_K": {"best conducting": {"300 K": [-517, -319, -128, -34], "600 K": [-586, -388, -194, -73], "900 K": [-642, -444, -251, -110]}, "second": {"300 K": [-512, -314, -121, -48], "600 K": [-575, -376, -181, -80], "900 K": [-627, -429, -236, -116]}, "third": {"300 K": [-472, -277, -120, -134], "600 K": [-863, -669, -496, -174], "900 K": [-886, -686, -478, -187]}}, "conductivity_over_relaxation_time_1e18_per_ohm_m_s": {"300 K": [0.05, 0.5, 4.8, 33], "600 K": [0.046, 0.46, 4.5, 30], "900 K": [0.04, 0.4, 3.8, 27]}, "conductivity_over_relaxation_time_by_axis_1e18_per_ohm_m_s": {"best conducting": {"300 K": [0.11, 1.1, 11, 72], "600 K": [0.1, 1.0, 9.9, 66], "900 K": [0.088, 0.88, 8.4, 58]}, "second": {"300 K": [0.041, 0.41, 3.9, 23], "600 K": [0.037, 0.37, 3.5, 20], "900 K": [0.03, 0.3, 2.8, 18]}, "third": {"300 K": [0.00041, 0.004, 0.028, 5.8], "600 K": [0.0008, 0.0082, 0.1, 5.7], "900 K": [0.0026, 0.026, 0.3, 5.5]}}, "undoped_seebeck_coefficient_microvolt_per_K": {"900 K": -309}, "undoped_seebeck_coefficient_with_scattering_by_density_of_states_microvolt_per_K": {"900 K": -749}, "undoped_seebeck_coefficient_by_axis_microvolt_per_K": {"best conducting": {"900 K": -593}, "second": {"900 K": 67}, "third": {"900 K": 501}}, "undoped_conductivity_over_relaxation_time_1e18_per_ohm_m_s": {"900 K": 0.00024}, "undoped_conductivity_over_relaxation_time_by_axis_1e18_per_ohm_m_s": {"best conducting": {"900 K": 0.00044}, "second": {"900 K": 0.00023}, "third": {"900 K": 4.9e-05}}, "undoped_carriers_of_each_sign_per_cm3": {"900 K": 3900000000000000.0}, "fermi_level_above_the_conduction_band_bottom_eV": {"300 K": [-0.1, -0.04, 0.05, 0.3], "600 K": [-0.24, -0.12, 0.02, 0.26], "900 K": [-0.41, -0.23, -0.04, 0.22]}, "conductivity_mass_in_electron_masses": {"300 K": [0.57, 0.57, 0.58, 0.84], "600 K": [0.61, 0.61, 0.63, 0.92], "900 K": [0.7, 0.71, 0.73, 1.0]}, "seebeck_mass_in_electron_masses": {"300 K": [1.2, 1.2, 1.0, 1.4], "600 K": [1.0, 1.0, 0.97, 1.4], "900 K": [1.1, 1.1, 1.1, 1.4]}, "highest_power_factor_over_relaxation_time_1e10_W_per_m_K2_s": {"300 K": 8.2, "600 K": 20, "900 K": 37}, "doping_at_that_power_factor_per_cm3": {"300 K": 6e+19, "600 K": 1e+21, "900 K": 1e+21}, "seebeck_coefficient_at_that_power_factor_microvolt_per_K": {"300 K": -166, "600 K": -81, "900 K": -116}, "with_a_coefficient_of_at_least_100_microvolt_per_K": {"highest_power_factor_over_relaxation_time_1e10_W_per_m_K2_s": {"600 K": 17}, "doping_at_that_power_factor_per_cm3": {"600 K": 2e+20}, "seebeck_coefficient_at_that_power_factor_microvolt_per_K": {"600 K": -160}}, "gap_of_these_bands_eV": 1.75}, "structure": {"cell": {"a": 16.123, "b": 3.676, "c": 7.354, "beta": 102.36}, "sites": [["Hf", "4i", 0.3307, 0, 0.6625], ["Te", "2a", 0, 0, 0], ["S", "4i", 0.1673, 0, 0.0951], ["S", "4i", 0.1698, 0, 0.5785], ["S", "4i", 0.4932, 0, 0.7389]], "relaxed_in": "r²SCAN+rVV10", "starting_structure": "a calculated one from the Alexandria database"}, "ground_state": {"method": "r²SCAN+rVV10", "program": "dft", "energy_above_hull_meV_per_atom": 71, "magnetic_order": "none"}, "notes_on_the_results": {"notes": ["The bands are r²SCAN's, corrected by a fit to HSE06's own levels at 39 k-points. Near the edges the fit misses a point that is left out of it by about 3 meV, on average.", "The bands have a gap of 1.75 eV, against a gap of 1.37 eV in r²SCAN with spin–orbit coupling.", "Within 0.3 eV of their bottom, the conduction bands have minima at the zone-boundary point k = (1, 0, 0) (one valley) and at a point near k = (0.05, 0.42, −0.02) (2 valleys, 0.26 eV higher). Here k is in the reciprocal axes of the conventional cell. Valleys with a barrier of under 15 meV between them count as one.", "The undoped values hang on the gap, and the coefficient above all on the assumption that electrons and holes have the same relaxation time. At 900 K they hold only for a perfect crystal, since a real one's defects can outnumber so few carriers. At 900 K the coefficient can be tens of μV/K off, since the sums count no state over 18 kT from the Fermi level. At 300 and 600 K the gap is too wide for the sums to give them.", "The values without an axis are for grains of all orientations side by side. In so low a symmetry the axes are the conductivity's principal ones, which are found anew at each doping and temperature. It can conduct under 5% as well along the third as it does at best, so the coefficient there is of little use.", "The highest power factor is sought among the dopings of 10¹⁷ to 10²¹ per cm³ that give the coefficient the carriers' own sign, and leave the Fermi level within 0.5 eV of the gap. At 600 and 900 K it is still rising at one of those limits. At 600 K its coefficient is under 100 μV/K in size, so the carriers' own conduction of heat would leave a poor thermoelectric."]}, "run_times": {"this_property": ["r²SCAN single point, 2 runs (9 atoms): 9 s (36 k-points) and 13 s (200 k-points) on 4 vCPUs (AMD EPYC).", "r²SCAN single point with band energies, 3 runs (9 atoms, 36 k-points): from 11 s (bands at 25 k-points) to 22 s (bands at 110 k-points) on 4 vCPUs (AMD EPYC), summing to 48 s.", "r²SCAN+SOC single point with band energies, 7 runs (9 atoms, 36 k-points): from 8 s (bands at 9 k-points) to 33 s (bands at 119 k-points) on 16 vCPUs (Intel Xeon), summing to 2.3 min.", "Gaussian-process model of a hybrid's correction to the bands, 3 runs: 1 to 2 s each on 4 vCPUs (AMD EPYC), summing to 5 s.", "HSE06+SOC single point with band energies, 2 runs (9 atoms, 25 k-points, light settings): 61 s (bands at 12 k-points) and 1.9 min (bands at 18 k-points) on 16 vCPUs (Intel Xeon).", "BoltzTraP2, band interpolation and Boltzmann transport (9 atoms, 8 bands, 367 irreducible k-points): 6 s on 4 vCPUs (AMD EPYC).", "BoltzTraP2, band interpolation and search for valleys (9 atoms, 8 bands, 367 irreducible k-points): 4 s on 4 vCPUs (AMD EPYC).", "Together these used 90 vCPU-minutes."]}}